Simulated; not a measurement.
{"formula": "GdAl2Si2", "space_group": "P-3m1", "property": "plasma frequency and Fermi velocity", "method": {"name": "r²SCAN", "program": "The DFT code and BoltzTraP2 26.3.1", "known_error": "In our tests on 28 metals, its plasma frequencies missed the measured ones by 13% in the median and were mostly too high, most of all in the magnets Fe and FeSn, at 1.7 and 2.6 times the measured."}, "notes": ["BoltzTraP2 interpolated the bands from 656 irreducible k-points. The sums over the Fermi surface are at 300 K, without spin–orbit coupling. The plasma frequency is Drude's, unscreened. All electrons are taken to have one mean free path λ, which isn't calculated. Correlations that make electrons heavier are left out.", "These are the figures of the magnetic order that is given, and can change much with that order.", "The remaining notes are on the crystal's structure and ground state.", "r²SCAN can choose the wrong magnetic order in a metal."], "caution": "The crystal's structure or ground state is in some doubt; see the notes after the results.", "structure": {"cell": {"a": 4.185, "c": 6.676}, "sites": [["Gd", "1a", 0, 0, 0], ["Al", "2d", "1/3", "2/3", 0.359], ["Si", "2d", "1/3", "2/3", 0.737]], "relaxed_in": "r²SCAN", "starting_structure": "a measured one from the Crystallography Open Database"}, "values": {"plasma_frequency_eV": 4.45, "rms_fermi_velocity_1e5_m_per_s": 6.72, "resistivity_times_mean_free_path_1e-16_ohm_m2": 18.1, "lowest_plasma_frequency_eV": 1.85, "highest_plasma_frequency_eV": 5.29, "resistivity_times_mean_free_path_along_best_axis_1e-16_ohm_m2": 13.1, "resistivity_times_mean_free_path_along_worst_axis_1e-16_ohm_m2": 77.2, "spin_polarisation_of_current_percent": 3}, "ground_state": {"method": "r²SCAN", "program": "dft", "energy_above_hull_meV_per_atom": 0, "magnetic_order": "ferromagnetic", "kind_of_order_is_decided_in_this_method": false}, "notes_on_the_results": {"notes": ["The plasma frequency is 5.29 eV in the ab plane and 1.85 along c, with a root mean square of 4.45.", "The resistivity times λ is 13.1 × 10⁻¹⁶ Ω m² in the ab plane and 77.2 along c, with a harmonic mean of 18.1.", "The mean plasma frequency is 3.18 eV for the majority spin and 3.10 eV for the minority spin, which add in squares. In these sums the two spins have 0.20 and 0.14 states per eV and atom, with root-mean-square velocities of 6.31 and 7.25 × 10⁵ m/s. With one relaxation time, the current's spin polarisation is 3%, in favour of the majority spin.", "The remaining notes are on the crystal's structure and ground state.", "The magnetic order is undecided, since the lowest states are too close to rank with confidence."]}, "run_times": {"this_property": ["r²SCAN single point with band energies, 5 runs (5 atoms, 1,152 k-points, spin-polarised): from 10 s (bands at 94 k-points) to 20 s (bands at 320 k-points) on 16 vCPUs (AMD EPYC), summing to 67 s.", "BoltzTraP2, band interpolation and Boltzmann transport, 3 runs (5 atoms): from 10 s (7 bands, 94 irreducible k-points) to 12 s (7 bands, 656 irreducible k-points) on 4 vCPUs (Intel Xeon), summing to 34 s.", "Together these used 20 vCPU-minutes."]}}